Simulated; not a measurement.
{"series": "Pd adatoms on faces of Mo", "what_changes": "the face", "about": "These values are gathered from the members' own records, and the series may have further members that aren't given here. A pair of members is compared in the methods that have both. The methods disagree on it if two put it in opposite orders, each by more than any stated margin, and it's otherwise too close to tell if one is within that margin. Signs are counted likewise. A percentage is null where the mean size is within the margin. Agreement between methods doesn't show that they're right.", "quantities": [{"quantity": "barrier for hopping, in the easiest direction, in eV", "methods_and_checks": ["Plane-wave PAW in the DFT code. Sites and paths were searched on a learned potential that was corrected to each member's first method, and were converged in every semilocal one, while any hybrid's values are single points. A barrier for hopping is the highest saddle on the lowest route that was found from the adatom's lowest site to a copy of it, less that site's energy. On flat faces, mostly of metals, r²SCAN+rVV10's barriers have a median error of 26% against 87 measurements, which misses our mark of 20%."], "members": [{"member": "Mo(100)", "note": "Its own record lists a doubt.", "PBEsol": 0.758, "r²SCAN+rVV10": 0.704, "RPBE": 0.579}, {"member": "Mo(110)", "r²SCAN+rVV10": 0.453, "PBEsol": 0.457, "RPBE": 0.39}, {"member": "Mo(211)", "note": "Its own record lists a doubt.", "r²SCAN+rVV10": 0.302, "PBEsol": 0.293, "RPBE": 0.238}], "agreement": {"margin": 0.02, "all methods": {"on_each_member's_sign": {"agree": 3, "disagree": 0}, "on_each_pair's_order": {"agree": 3, "disagree": 0}}, "r²SCAN+rVV10 against PBEsol": {"on_each_member's_sign": {"agree": 3, "disagree": 0}, "on_each_pair's_order": {"agree": 3, "disagree": 0}, "mean_difference": -0.0163, "mean_absolute_difference_as_percent_of_the_mean_size": 4.4, "mean_absolute_difference_in_changes_between_members_as_percent_of_their_mean_size": 13.5}, "RPBE against PBEsol": {"on_each_member's_sign": {"agree": 3, "disagree": 0}, "on_each_pair's_order": {"agree": 3, "disagree": 0}, "mean_difference": -0.1, "mean_absolute_difference_as_percent_of_the_mean_size": 20.0, "mean_absolute_difference_in_changes_between_members_as_percent_of_their_mean_size": 26.7}}}, {"quantity": "barrier for exchange with a surface atom, in eV", "methods_and_checks": ["Plane-wave PAW in the DFT code. Sites and paths were searched on a learned potential that was corrected to each member's first method, and were converged in every semilocal one, while any hybrid's values are single points. In an exchange the adatom takes a surface atom's place, and that atom becomes the adatom. On flat faces, mostly of metals, r²SCAN+rVV10's barriers have a median error of 26% against 87 measurements, which misses our mark of 20%."], "members": [{"member": "Mo(100)", "note": "Its own record lists a doubt.", "PBEsol": 0.901, "r²SCAN+rVV10": 1.109, "RPBE": 1.021}, {"member": "Mo(211)", "note": "Its own record lists a doubt.", "r²SCAN+rVV10": 1.706, "PBEsol": 1.657, "RPBE": 1.561}], "agreement": {"margin": 0.02, "all methods": {"on_each_member's_sign": {"agree": 2, "disagree": 0}, "on_each_pair's_order": {"agree": 1, "disagree": 0}}, "r²SCAN+rVV10 against PBEsol": {"on_each_member's_sign": {"agree": 2, "disagree": 0}, "on_each_pair's_order": {"agree": 1, "disagree": 0}, "mean_difference": 0.128, "mean_absolute_difference_as_percent_of_the_mean_size": 10.0, "mean_absolute_difference_in_changes_between_members_as_percent_of_their_mean_size": 21.0}, "RPBE against PBEsol": {"on_each_member's_sign": {"agree": 2, "disagree": 0}, "on_each_pair's_order": {"agree": 1, "disagree": 0}, "mean_difference": 0.012, "mean_absolute_difference_as_percent_of_the_mean_size": 8.4, "mean_absolute_difference_in_changes_between_members_as_percent_of_their_mean_size": 28.6}}}, {"quantity": "adsorption energy, in eV", "methods_and_checks": ["Plane-wave PAW in the DFT code. Sites and paths were searched on a learned potential that was corrected to each member's first method, and were converged in every semilocal one, while any hybrid's values are single points. An adsorption energy is from the clean slab and the free atom, and is negative where the atom binds. Against 26 measured adsorption energies of metal atoms, nearly all on metals, r²SCAN+rVV10's median error is 26% (0.53 eV; always guessing the measured median gives 15%), and it binds too strongly in 21. That misses our mark of 10%."], "members": [{"member": "Mo(100)", "note": "Its own record lists a doubt.", "PBEsol": -5.047, "r²SCAN+rVV10": -4.99, "RPBE": -3.902}, {"member": "Mo(110)", "r²SCAN+rVV10": -4.82, "PBEsol": -4.83, "RPBE": -3.77}, {"member": "Mo(211)", "note": "Its own record lists a doubt.", "r²SCAN+rVV10": -5.119, "PBEsol": -5.177, "RPBE": -3.996}], "agreement": {"margin": 0.02, "all methods": {"on_each_member's_sign": {"agree": 3, "disagree": 0}, "on_each_pair's_order": {"agree": 3, "disagree": 0}}, "r²SCAN+rVV10 against PBEsol": {"on_each_member's_sign": {"agree": 3, "disagree": 0}, "on_each_pair's_order": {"agree": 3, "disagree": 0}, "mean_difference": 0.0417, "mean_absolute_difference_as_percent_of_the_mean_size": 0.8, "mean_absolute_difference_in_changes_between_members_as_percent_of_their_mean_size": 13.8}, "RPBE against PBEsol": {"on_each_member's_sign": {"agree": 3, "disagree": 0}, "on_each_pair's_order": {"agree": 3, "disagree": 0}, "mean_difference": 1.13, "mean_absolute_difference_as_percent_of_the_mean_size": 22.5, "mean_absolute_difference_in_changes_between_members_as_percent_of_their_mean_size": 34.9}}}]}